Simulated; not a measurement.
{"formula": "Ca3Al2P4", "space_group": "C2/c", "property": "point defect", "of": {"defect": "Al on P's site", "site": ["P", "8f", 0.1136, 0.3281, 0.4765]}, "method": {"name": "DD-RSH-CAM supercell at one k-point, with the atoms held where r²SCAN left them after a search in PBEsol, and corrected for its size", "program": "VASP 6.6.1, with our DFT code for the band gap and the permittivities, and pydefect 0.10.1 for the correction", "known_error": "This sort of defect wasn't checked systematically, but donors' levels deeper than 0.1 eV were 0.4 eV from measured ones on average, and anion vacancies' 0.2 eV."}, "notes": ["The remaining notes are on the crystal's structure and ground state.", "The gap in r²SCAN is typically 20 to 30% too narrow, by our tests."], "caution": "Some of these results are doubtful; see the notes after them.", "structure": {"cell": {"a": 12.631, "b": 9.821, "c": 6.46, "beta": 90.39}, "sites": [["Ca", "4e", 0, 0.0986, 0.25], ["Ca", "8f", 0.1206, 0.3708, 0.972], ["Al", "8f", 0.2037, 0.124, 0.5892], ["P", "8f", 0.1136, 0.3281, 0.4765], ["P", "8f", 0.1558, 0.0859, 0.9359]], "relaxed_in": "r²SCAN", "starting_structure": "a calculated one from the Materials Project"}, "values": {"host_band_gap_eV": 2.12, "stable_charges": [4, 3, 2, 1, 0, -1, -2], "further_charges_may_be_stable": true, "transition_levels": [{"charges": "+4/+3", "above_valence_band_eV": 0.3, "below_conduction_band_eV": 1.82}, {"charges": "+3/+2", "above_valence_band_eV": 0.54, "below_conduction_band_eV": 1.58}, {"charges": "+2/+1", "above_valence_band_eV": 0.59, "below_conduction_band_eV": 1.54}, {"charges": "+1/0", "above_valence_band_eV": 0.72, "below_conduction_band_eV": 1.4}, {"charges": "0/-1", "above_valence_band_eV": 1.08, "below_conduction_band_eV": 1.04}, {"charges": "-1/-2", "above_valence_band_eV": 1.61, "below_conduction_band_eV": 0.51}]}, "ground_state": {"method": "r²SCAN", "program": "our DFT code", "energy_above_hull_meV_per_atom": 0, "magnetic_order": "none"}, "notes_on_the_results": {"notes": ["Charges from +4 to −2 were calculated, in a supercell of 54 atoms whose images lie 9.8 Å apart. There, at one mean-value k-point, away from Γ, VASP relaxed 28 defect structures with PBEsol, and then, with r²SCAN, the best at each charge that the defect held. A relaxation stops, often at its first step in the second functional, once it is predicted to gain under 4 meV more in the first or 8 meV in the second, and that gain is counted. One that runs out of steps may have up to 50 meV left. The size correction (after Kumagai and Oba) uses a static permittivity of 14 to 22 by axis. Of two sites it is on the one that is lowest at a charge of −2, by 0.83 eV in PBEsol. Its other charges were started only there, and on another site its levels may differ.", "VASP then ran DD-RSH-CAM on seven of the defect's structures and on the perfect cell, with the atoms held. Those are the states that were stable in r²SCAN or might become so, and the hybrid hasn't tested any other charge. The valence-band top is the perfect cell's highest level, moved by r²SCAN's step from its k-point to the true top, and the gap of 2.1 eV is DD-RSH-CAM's by our DFT code. DD-RSH-CAM's share of exact exchange falls from 100% at short range to 13% at long range, which is the inverse of the crystal's electronic permittivity, and is half way between at 0.4 Å.", "As the Fermi level rises through the gap, the defect's charge goes from +4 to +3, then +2, then +1, then 0, then −1, then −2. (+4/+3) lies 0.30 eV above the valence-band top and 1.82 eV below the conduction-band bottom. (+3/+2) lies 0.54 eV above the valence-band top and 1.58 eV below the conduction-band bottom. (+2/+1) lies 0.59 eV above the valence-band top and 1.54 eV below the conduction-band bottom. (+1/0) lies 0.72 eV above the valence-band top and 1.40 eV below the conduction-band bottom. (0/−1) lies 1.08 eV above the valence-band top and 1.04 eV below the conduction-band bottom. (−1/−2) lies 1.61 eV above the valence-band top and 0.51 eV below the conduction-band bottom.", "Counting from the valence-band top, the study from r²SCAN's energies, in HSE06's gap of 1.9 eV, has (+4/+3) at 0.19 eV; (+3/+1) at 0.46 eV; (+1/0) at 0.58 eV; (0/−1) at 0.98 eV; (−1/−2) at 1.54 eV. That puts (+4/+3) 1.74 eV, (+3/+1) 1.47 eV, (+1/0) 1.34 eV, (0/−1) 0.95 eV and (−1/−2) 0.38 eV below HSE06's conduction-band bottom.", "At a charge of −2, it has 2 Al at 2.51 Å and 5 Ca at 2.90 to 3.17 Å, where P had 2 Al at 2.41 Å and 5 Ca at 2.96 to 3.29 Å. At a charge of −1, with one unpaired electron and 37% of the atoms' spin on one Al, it has 2 Al at 2.55 Å and 5 Ca at 2.97 to 3.30 Å, where P had 2 Al at 2.41 Å and 5 Ca at 2.96 to 3.29 Å. At a charge of 0, with two unpaired electrons and 35% of the atoms' spin on one Al, it has 2 Al at 2.61 Å and 5 Ca at 3.02 to 3.51 Å, where P had 2 Al at 2.41 Å and 5 Ca at 2.96 to 3.29 Å. At a charge of +1, with one unpaired electron and 38% of the atoms' spin on one Al, it has 2 Al at 2.52 to 2.80 Å, 1 P at 2.74 Å and 4 Ca at 3.05 to 3.26 Å, where P had 2 Al at 2.41 Å and 5 Ca at 2.96 to 3.29 Å (of which 1 Ca is now 4.38 Å away), and lies 0.8 Å off the site. At a charge of +2, it has 3 P at 2.45 to 2.67 Å and 2 Ca at 2.90 to 3.00 Å, where P had 2 Al at 2.41 Å and 5 Ca at 2.96 to 3.29 Å (of which 3 Ca are now 3.35 to 5.56 Å away and 2 Al are now 3.02 to 4.39 Å away), and lies 2.4 Å off the site.", "No charge more positive than +4 was calculated, though it may reach one, so a level may be missing. Each charge's spin was chosen at a k-point that splits degenerate levels, and in PBEsol unless another came close there, so a higher one may be the true one. At a charge of +2 it has moved so far that it is really an interstitial beside a vacancy. Only the nearest neighbours are listed, so longer bonds may be left out.", "The charges +2 and +1 are stable by 0.07 eV at most, which is within this method's error, so they may not all be stable."]}, "run_times": {"this_property": ["Our DFT code, r²SCAN DFPT permittivity and Born charges with their ground state (18 atoms, 48 k-points, further k-points of its own for the field's response): 70 s on 16 vCPUs (AMD EPYC).", "Our DFT code, RPA@r²SCAN dielectric matrix at one q-point with its ground state (18 atoms, 2 k-points, 1,671 empty bands, 150 eV screening cutoff): 50 s on 16 vCPUs (AMD EPYC).", "Our DFT code, DD-RSH-CAM single point (18 atoms, 36 k-points): 3.0 min on 16 vCPUs (AMD EPYC).", "Our DFT code, DD-RSH-CAM's screened stand-in single point with band energies (18 atoms, 36 k-points, bands at 1 k-point): 2.1 min on 16 vCPUs (AMD EPYC).", "Our DFT code, r²SCAN single point (18 atoms, 24 k-points): 9 s on 4 vCPUs (Intel Xeon Platinum 8375C).", "Our DFT code, HSE06 single point with band energies (18 atoms, 36 k-points, bands at 1 k-point): 3.3 min on 16 vCPUs (AMD EPYC).", "Our DFT code, r²SCAN single point with band energies (18 atoms, 50 k-points, bands at 4 k-points): 17 s on 4 vCPUs (Intel Xeon 6975P-C).", "Our DFT code, r²SCAN DFPT Γ-point phonons, permittivity and Born charges with their ground state (18 atoms, 48 k-points, further k-points of its own for the field's response): 5.5 min on 4 vCPUs (Intel Xeon 6975P-C).", "pydefect, finite-size charge corrections, 34 runs: 2 to 3 s each on 4 vCPUs (AMD EPYC), summing to 95 s.", "Its runs, timed or not, include those on the perfect crystal, and the semilocal search for the defect's structures."]}}